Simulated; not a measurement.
{"formula": "BiCu2RuO6", "space_group": "C2/c", "property": "magnetic ground state among collinear orders", "method": {"name": "r²SCAN", "program": "dft", "known_error": "On oxides and halides that come out as metals without a U in our tests, it told rightly whether a magnet has a net moment or is an antiferromagnet in 25 of 44, and gave moments to 32 of 38 that have no magnetic order. Its competing phases and elements may have used any of our builds. Put on one zero, their energies agreed within 0.13 meV per atom in nine of ten, but about one magnetic run in fifty ended in another state."}, "notes": ["The moments are spins alone, and a site's is that within a sphere whose radius is about 0.4 of its atom's shortest bond. That holds only a third to three quarters of a 4d or 5d ion's spin.", "A label such as O1 counts that element's sites, in the structure's order.", "The values with spin–orbit coupling rest on a further run, with no atom moved and the spins started along c. All the others leave it out.", "The polarisation is averaged over about 0.1 eV.", "r²SCAN binds monovalent Cu in oxides too weakly against divalent Cu and the metal, by about 0.1 eV for each Cu atom in our test against measurement. So it makes Cu₂O unstable against CuO and Cu, though the real one is stable.", "Without a U, r²SCAN can turn an insulating oxide or halide with moments into a metal.", "The magnetic orders were compared without spin–orbit coupling, which is strong on Ru, and can change which is lowest.", "r²SCAN can give a metal moments that are too large, or that the real one lacks, and can choose the wrong order."], "caution": "Some of these results are doubtful; see the notes after them.", "structure": {"cell": {"a": 8.82, "b": 10.56, "c": 5.463, "beta": 91.75}, "sites": [["Bi", "4e", 0, 0.1418, 0.25], ["Cu", "8f", 0.1978, 0.4111, 0.3044], ["Ru", "4e", 0, 0.6881, 0.25], ["O", "8f", 0.1087, 0.2941, 0.0686], ["O", "8f", 0.1249, 0.179, 0.6075], ["O", "8f", 0.1428, 0.4368, 0.6492]], "relaxed_in": "r²SCAN", "starting_structure": "a calculated one from the Alexandria database"}, "values": {"magnetic_order": "ferrimagnetic", "kind_of_order_is_decided_in_this_method": true, "net_moment_μB_per_formula_unit": 1.0, "magnetisation_T": 0.092, "site_moments_μB": {"Cu": -0.47, "Ru": 1.31, "O1": 0.04}, "spin_polarisation_at_fermi_level_percent": 100, "whole_band_gap_of_the_insulating_spin_eV": 0.59, "with_spin_orbit": {"sizes_of_spin_moments_μB": {"Cu": 0.47, "Ru": 1.29}, "net_spin_moment_μB_per_formula_unit": 0.99}, "without_it_on_the_same_k_points": {"sizes_of_spin_moments_μB": {"Cu": 0.47, "Ru": 1.31}, "net_spin_moment_μB_per_formula_unit": 1.0}, "list_of_orders": [{"order": "the ground state's order (spins opposed in all of the Cu–Ru pairs at 3.21 Å, none of the Cu–Cu pairs at 3.31 Å, all of the Cu–Ru pairs at 3.58 Å and all at 3.60 Å)", "energy_meV_per_magnetic_atom": 0}, {"order": "spins opposed in all of the Cu–Ru pairs at 3.21 Å, half of the Cu–Cu pairs at 3.31 Å, all of the Cu–Ru pairs at 3.58 Å and none at 3.60 Å", "energy_meV_per_magnetic_atom": 60}, {"order": "spins opposed in all of the Cu–Ru pairs at 3.21 Å, none of the Cu–Cu pairs at 3.31 Å, none of the Cu–Ru pairs at 3.58 Å and all at 3.60 Å", "energy_meV_per_magnetic_atom": 66}]}, "ground_state": {"method": "r²SCAN", "program": "dft", "energy_above_hull_meV_per_atom": 119}, "notes_on_the_results": {"notes": ["By their coarse meshes of k-points, the list's energies can be several meV off.", "The crystal's relaxation moved far from the starting structure.", "This is the lowest state found from 26 collinear starts. The list's distances and energies, per Ru, are from rougher runs with fewer k-points, on the structure relaxed from parallel spins. Some spins of a parallel start turned over by themselves, so there is no relaxed parallel state to compare with. One of the rougher runs did end with its spins parallel on Cu and Ru with the smaller Cu opposed, at +93 on the list's scale. The list leaves out further states, from +93 up.", "It is a half-metal, with its gap in the minority spin."]}}